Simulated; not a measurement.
{"formula": "C22H32CoN2O10", "space_group": "P1", "property": "orbital make-up of the electronic states", "method": {"name": "r²SCAN+rVV10, with Löwdin's projections of the states", "program": "our DFT code", "known_error": "In our tests on 61 crystals, our DFT code and VASP agreed within 0.05 eV on a centre and 1 point on a share nine times in ten, but another choice of orbitals often changes a share by 10 to 60% of itself, and typically moves a centre by 0.1 eV, or by 0.3 for an early metal's d and 0.7 for a metal's p."}, "notes": ["Our DFT code projects the states on free atoms' orbitals, made orthogonal by Löwdin's method, and our own script averages over energy, so counts and shares are approximate.", "A shell's centre is the mean energy of the middle 80% of its filled states, over all its element's atoms, and its marks are the means around their 10% and 90% points. Its count includes its share of the bonds, so a formally empty shell has one too.", "Energies are from the valence-band top, and states are counted down to −12 eV. A shell may have gaps between its marks, so its centre is a mean and needn't be a level. Weight in a distant band can pull a mark far out, and the centre too.", "The shares of the highest filled and the lowest empty state are means over any states that are degenerate with them. Those within 0.3 eV can differ, since a flatter band nearby can outweigh that state.", "The rest of the states lies in shells that aren't named, such as most elements' outer s, or in no orbital, as between the atoms. Most metals' empty p shells aren't projected on, so their neighbours' counts and shares take in part of that weight.", "The remaining notes are on the crystal's structure and ground state.", "Without a U, the gap in r²SCAN+rVV10 of a compound with moments on an open d shell can be several times too narrow.", "r²SCAN+rVV10 can choose the wrong magnetic order, or give one to a crystal that really has none."], "caution": "Some of these results are doubtful; see the notes after them.", "structure": {"cell": {"a": 7.038, "b": 7.329, "c": 11.218, "alpha": 85.43, "beta": 75.92, "gamma": 85.77}, "sites": [["N", "1a", -0.01, -0.0002, 0.0001], ["N", "1a", 0.1714, 0.2119, 0.2982], ["H", "1a", -0.017, 0.2536, 0.9006], ["H", "1a", 0.0896, 0.7446, 0.5975], ["H", "1a", 0.0592, 0.0644, 0.8069], ["H", "1a", 0.1066, 0.1483, 0.4918], ["H", "1a", 0.0997, 0.4726, 0.3751], ["H", "1a", 0.1336, 0.8504, 0.3899], ["H", "1a", 0.1277, 0.785, 0.8847], ["H", "1a", 0.1385, 0.3586, 0.7044], ["H", "1a", 0.2504, 0.4756, 0.2249], ["H", "1a", 0.2807, 0.3704, 0.9927], ["H", "1a", 0.3652, 0.0249, 0.8922], ["H", "1a", 0.3872, 0.5762, 0.4261], ["H", "1a", 0.4096, 0.0239, 0.3075], ["H", "1a", 0.4211, 0.2381, 0.3698], ["H", "1a", 0.3751, 0.8791, 0.6661], ["H", "1a", 0.4693, 0.2215, 0.2075], ["H", "1a", 0.4205, 0.7433, 0.2222], ["H", "1a", 0.5112, 0.7045, 0.8283], ["H", "1a", 0.5516, 0.523, 0.039], ["H", "1a", 0.6186, 0.6621, 0.2545], ["H", "1a", 0.5946, 0.9812, 0.4676], ["H", "1a", 0.6695, 0.2008, 0.8207], ["H", "1a", 0.6917, 0.5026, 0.4735], ["H", "1a", 0.7155, 0.9229, 0.1081], ["H", "1a", 0.7439, 0.4381, 0.0807], ["H", "1a", 0.7131, 0.1427, 0.0287], ["H", "1a", 0.731, 0.941, 0.9471], ["H", "1a", 0.801, 0.5744, 0.88], ["H", "1a", 0.8598, 0.3537, 0.629], ["H", "1a", 0.9072, 0.8121, 0.2808], ["H", "1a", 0.9024, 0.2155, 0.4289], ["H", "1a", 0.9585, 0.7154, 0.0184], ["Co", "1a", 0.0867, 0.0981, 0.1497], ["C", "1a", -0.0018, 0.939, 0.4044], ["C", "1a", 0.0427, 0.1359, 0.413], ["C", "1a", 0.071, 0.1238, 0.8916], ["C", "1a", 0.0741, 0.8105, 0.9823], ["C", "1a", 0.1256, 0.4106, 0.2866], ["C", "1a", 0.2344, 0.7539, 0.0484], ["C", "1a", 0.2829, 0.1571, 0.888], ["C", "1a", 0.2968, 0.3513, 0.689], ["C", "1a", 0.3805, 0.1716, 0.2962], ["C", "1a", 0.3915, 0.2651, 0.7752], ["C", "1a", 0.4052, 0.4353, 0.5799], ["C", "1a", 0.5327, 0.8525, 0.6515], ["C", "1a", 0.5955, 0.267, 0.7535], ["C", "1a", 0.6089, 0.433, 0.557], ["C", "1a", 0.6078, 0.7584, 0.7441], ["C", "1a", 0.6547, 0.91, 0.5397], ["C", "1a", 0.7018, 0.3507, 0.6452], ["C", "1a", 0.7741, 0.002, 0.0221], ["C", "1a", 0.8102, 0.7199, 0.7239], ["C", "1a", 0.8568, 0.873, 0.5209], ["C", "1a", 0.9337, 0.7805, 0.613], ["C", "1a", 0.9516, 0.4542, 0.2306], ["O", "1a", 0.2748, 0.8628, 0.1201], ["O", "1a", 0.2855, 0.2357, 0.0024], ["O", "1a", 0.3033, 0.5163, 0.5004], ["O", "1a", 0.3159, 0.5975, 0.0304], ["O", "1a", 0.4789, 0.6903, 0.2886], ["O", "1a", 0.6878, 0.4764, 0.0106], ["O", "1a", 0.8693, 0.612, 0.2391], ["O", "1a", 0.8959, 0.62, 0.8045], ["O", "1a", 0.8994, 0.3308, 0.1741], ["O", "1a", 0.9187, 0.9412, 0.2978]], "relaxed_in": "r²SCAN+rVV10", "starting_structure": "a measured one from the Crystallography Open Database"}, "values": {"filled_shells": {"N 2p": {"electrons_per_atom": 3.3, "centre_eV": -5.26, "lower_mark_eV": -8.8, "upper_mark_eV": -1.6}, "H 1s": {"electrons_per_atom": 0.6, "centre_eV": -6.3, "lower_mark_eV": -10.1, "upper_mark_eV": -3.3}, "Co 3d": {"electrons_per_atom": 7.3, "centre_eV": -1.66, "lower_mark_eV": -4.5, "upper_mark_eV": 0.0}, "C 2p": {"electrons_per_atom": 2.7, "centre_eV": -5.55, "lower_mark_eV": -9.4, "upper_mark_eV": -1.7}, "O 2p": {"electrons_per_atom": 4.8, "centre_eV": -4.83, "lower_mark_eV": -9.1, "upper_mark_eV": -2.2}}, "shares_within_0.3_eV_of_the_valence_band_top_percent": {"Co 3d": 70, "N 2p": 9, "C 2p": 9, "O 2p": 7, "H 1s": 2, "the rest": 3}, "shares_within_0.3_eV_of_the_conduction_band_bottom_percent": {"Co 3d": 93, "O 2p": 3, "C 2p": 2, "H 1s": 1, "the rest": 2}, "shares_of_the_highest_filled_state_percent": {"Co 3d": 92, "O 2p": 5, "C 2p": 1, "the rest": 1}, "shares_of_the_lowest_empty_state_percent": {"Co 3d": 93, "O 2p": 2, "C 2p": 2, "H 1s": 1, "the rest": 2}, "other_spins_edge_below_the_valence_band_top_eV": 0.04, "other_spins_edge_above_the_conduction_band_bottom_eV": 1.58, "top_and_bottom_have_opposite_spins": false}, "ground_state": {"method": "r²SCAN+rVV10", "program": "our DFT code", "energy_above_hull_meV_per_atom": 148, "magnetic_order": "ferromagnetic", "kind_of_order_is_decided_in_this_method": false}, "notes_on_the_results": {"notes": ["What a shell has below the lowest energy that is counted, as in the 2s bands of N, O and F, is left out, so its count can be short. That limit may run through a band here, so the marks and centres of H 1s may depend on it.", "The remaining notes are on the crystal's structure and ground state.", "Its volume ends 6% smaller than in the measured structure from which it began. The calculation leaves out thermal and zero-point expansion.", "The magnetic order is undecided, since the lowest states are too close to rank with confidence. The spins lie 7.0 Å or more apart and hardly couple, so they would be paramagnetic at all but the lowest temperatures."]}, "run_times": {"this_property": ["Our DFT code, r²SCAN+rVV10 single point with density of states (67 atoms, 48 k-points, 320-point k-mesh for the density of states, spin-polarised): 12 min on 16 vCPUs (AMD EPYC)."]}}